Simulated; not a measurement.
{"formula": "Y4RhCu3", "space_group": "Pmm2", "property": "Bader charges", "method": {"name": "r²SCAN, with Bader's analysis of the density", "program": "our DFT code", "known_error": "In our tests on over 100 crystals, our DFT code's and VASP's mean charges of an element differed by 0.01 e in the median, and by about 0.3 e at most, in perchlorates, where our DFT code's match a calculation with all the electrons."}, "notes": ["Sites are numbered by element in the order of the structure's list, and are given only where an element's atoms differ by 0.05 e or more.", "A Bader charge is not an oxidation state: in a salt it's usually smaller, and in an alloy it also counts how the atoms share the space.", "Our own script averages the atoms' charges, and gives any maximum of the density on a bond between two like atoms of a non-metal or metalloid to those atoms.", "Electrons between the atoms, as in an electride, count as an atom's unless the density has a maximum there."], "structure": {"cell": {"a": 3.781, "b": 4.399, "c": 10.318}, "sites": [["Y", "1a", 0, 0, 0], ["Y", "1b", 0, 0.5, 0.2843], ["Y", "1c", 0.5, 0, 0.5104], ["Y", "1d", 0.5, 0.5, 0.7823], ["Rh", "1a", 0, 0, 0.7245], ["Cu", "1b", 0, 0.5, 0.5699], ["Cu", "1c", 0.5, 0, 0.214], ["Cu", "1d", 0.5, 0.5, 0.0755]], "relaxed_in": "r²SCAN", "starting_structure": "a calculated one from the Alexandria database"}, "values": {"mean_charges_e": {"Y": 1.53, "Rh": -1.92, "Cu": -1.41}, "charges_of_unlike_sites_e": {"Cu1": -1.32, "Cu2": -1.46, "Cu3": -1.44}, "mean_basin_volumes_Å3": {"Y": 17.2, "Rh": 28.7, "Cu": 24.7}}, "ground_state": {"method": "r²SCAN", "program": "our DFT code", "energy_above_hull_meV_per_atom": 3, "magnetic_order": "none"}, "run_times": {"this_property": ["Our DFT code, r²SCAN single point with Bader charges (8 atoms, 528 k-points): 62 s on 4 vCPUs (AMD EPYC)."]}}